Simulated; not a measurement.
{"formula": "Li2RaP2", "space_group": "I4/mmm", "property": "relaxed structure and formation energy", "method": {"name": "r²SCAN", "program": "dft", "known_error": "On compounds other than oxides and halides in our tests, it missed measured formation enthalpies by 0.06 eV per atom and volumes by 1.6% on average."}, "notes": ["A learned potential took the relaxation's first steps, and DFT finished it. No distortion of lower symmetry was looked for, except any that an order of spins or orbitals brings, so the crystal may be unstable against one.", "The values with spin–orbit coupling rest on a further run, with no atom moved. All the others leave it out.", "The hull is built from a list of measured and predicted phases of these elements, in the same method. Most of those were relaxed by a learned potential and then loosely by DFT, which in a few left the potential's cell as it was.", "The formation energy is relative to bcc Li, bcc Ra and black P (measured enthalpies usually start from red P or else from white P, which lies higher).", "Our list of phases has no other structure of this formula, so none was compared.", "Nearly all the compounds of Ra from which the hull is built are copies of like elements' compounds, so a missing competing phase is likelier than usual.", "Radium has no stable isotope, so this crystal is radioactive."], "caution": "Some of these results are doubtful; see the notes after them.", "structure": {"cell": {"a": 4.564, "c": 10.05}, "sites": [["Li", "4d", 0, 0.5, 0.25], ["Ra", "2a", 0, 0, 0], ["P", "4e", 0, 0, 0.3853]], "relaxed_in": "r²SCAN", "before_relaxation": {"source": "a guess, made by putting other elements into another crystal's structure, with its cell estimated from like compounds, by learned potentials and a fit to DFT's volumes", "space_group": "I4/mmm", "cell": {"a": 4.584, "c": 10.209}, "sites": [["Li", "4d", 0, 0.5, 0.25], ["Ra", "2a", 0, 0, 0], ["P", "4e", 0, 0, 0.3875]]}}, "values": {"formation_energy_eV_per_atom": -0.91, "energy_above_hull_meV_per_atom": 0, "cohesive_energy_eV_per_atom": 3.19, "band_gap_eV": 0.65, "gap_is_direct": false, "least_direct_gap_eV": 0.68, "density_g_per_cm3": 4.79, "volume_Å3_per_atom": 20.93, "magnetic_order": "none", "formation_energy_with_spin_orbit_eV_per_atom": -0.912, "band_gap_with_spin_orbit_eV": 0.64, "least_direct_gap_with_spin_orbit_eV": 0.67, "dimensions_of_bonding": 3, "is_polar": false, "nearest_neighbours_Å": {"P–P": 2.31, "Li–P": 2.66, "Li–Ra": 3.39}, "neighbours": {"Li": "4 P at 2.66 Å, 4 Li at 3.23 Å and 4 Ra at 3.39 Å [LiP₄ tetrahedron, angles 105 to 118°]", "Ra": "8 Li at 3.39 Å and 8 P at 3.43 Å [2 more P at 3.87 Å]", "P": "1 P at 2.31 Å, 4 Li at 2.66 Å and 4 Ra at 3.43 Å"}, "lowest_mixture_of_other_formulas": [{"formula": "Li3P", "space_group": "P6_3/mmc", "share_of_atoms": 0.533, "formation_energy_eV_per_atom": -0.799, "structure_is_from": "the Materials Project"}, {"formula": "Ra3P4", "space_group": "Fdd2", "share_of_atoms": 0.467, "formation_energy_eV_per_atom": -1.027, "structure_is_by_analogy": true}], "energy_above_that_mixture_meV_per_atom": -5}, "notes_on_the_results": {"notes": ["With a gap as narrow as this crystal's, r²SCAN can put the wrong valley lowest, as it does in Ge.", "Through its 4 P, Li shares edges with 4 Li and 4 Ra, and corners with 4 Li (Li–P–Li 118°) and 8 Ra. Through its 8 P, Ra shares faces with 4 Ra, edges with 8 Li and 4 Ra, and corners with 16 Li.", "The relaxed crystal is itself among the listed phases, one built by analogy with a form of Li₂BaP₂.", "No moments survive from a start with parallel spins.", "The band gap is indirect, from the zone-boundary point k = (0, 0, 1) to Γ. The least direct gap lies at the zone-boundary point k = (0, 0, 1). Here k is in the reciprocal axes of the conventional cell.", "At its size, the gap in r²SCAN is typically 20 to 40% too narrow, by our tests, and can be under half the real one."]}, "run_times": {"relaxation_and_ground_state": ["The learned potential PET-MAD, first guess at the structure, which DFT may not use (5 atoms): 10 s on 4 vCPUs (AMD EPYC).", "r²SCAN single point, 3 runs (5 atoms): from 7 s (400 k-points) to 9 s (75 k-points, spin-polarised) on 4 vCPUs (Intel Xeon), summing to 23 s.", "r²SCAN relaxation (5 atoms, 200 k-points, 6 steps): 30 s on 4 vCPUs (Intel Xeon).", "r²SCAN single point with band energies, 3 runs (5 atoms, 200 k-points): from 5 s (bands at 13 k-points) to 8 s (bands at 114 k-points) on 4 vCPUs (Intel Xeon), summing to 20 s.", "r²SCAN+SOC single point with band energies (5 atoms, 128 k-points, bands at 10 k-points): 28 s on 4 vCPUs (Intel Xeon).", "Together these used 7.4 vCPU-minutes."]}}